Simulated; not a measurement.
{"formula": "KTaP2O6(P2O7)", "space_group": "P2_12_12_1", "property": "point defect", "of": {"defect": "interstitial H"}, "method": {"name": "r²SCAN supercell at one k-point, searched from several starting structures in PBEsol, corrected for its size, and set against HSE06's band edges", "program": "VASP 6.6.1, with our DFT code for the band edges and the permittivity, and pydefect 0.10.1 for the correction"}, "notes": ["Charges from +1 to −1 were calculated, in a supercell of 152 atoms whose images lie 11.0 Å apart. There, at one mean-value k-point, away from Γ, VASP relaxed eleven defect structures with PBEsol, and then, with r²SCAN, the best at each charge that the defect held. A relaxation stops, often at its first step in the second functional, once it is predicted to gain under 4 meV more in the first or 8 meV in the second, and that gain is counted. One that runs out of steps may have up to 50 meV left. The size correction (after Kumagai and Oba) uses a static permittivity of 6.5 to 8.0 by axis.", "Only its likeliest places were calculated, so a lower one may have been missed. Only the nearest neighbours are listed, so longer bonds may be left out. In such a compound of Ta, HSE06's gap may be too wide as well as too narrow, and the levels' depths err with it. The edges' error also passes into the formation energies of charged states, and of those with a shallow or localised carrier.", "The remaining notes are on the crystal's structure and ground state.", "In a wide-gap oxide of Ti, V, Nb, Ta, Mo or W, the gap in r²SCAN is typically 0 to 15% below the measured edge of absorption, by our tests.", "With spin–orbit coupling a gap in r²SCAN is usually too narrow, so it needn't be nearer the real one than the gap without."], "caution": "Some of these results are doubtful; see the notes after them.", "values": {"host_band_gap_eV": 5.43, "stable_charges": [1, 0, -1], "transition_levels": [{"charges": "+1/0", "above_valence_band_eV": 3.95, "below_conduction_band_eV": 1.48, "kind": "electron localised at the defect"}, {"charges": "0/-1", "above_valence_band_eV": null, "below_conduction_band_eV": null}], "formation_energy_with_fermi_level_at_valence_band_top_eV": {"+1": -2.81, "0": 1.14, "-1": 6.33}, "formation_energy_with_fermi_level_in_mid_gap_eV": -0.1, "growth_for_these_energies": {"favours_the_defect": "most", "chemical_potentials_from_elements_at_0_K_eV": {"H": -0.71}, "in_equilibrium_with": ["H₂ gas at 1000 K and 1 bar"]}, "unpaired_electrons": {"+1": 0, "0": 1, "-1": 0}, "capture_of_a_carrier": {"charge_before": 0, "captures": "hole", "zero_phonon_line_eV": 3.95, "relaxation_energy_eV": 1.05, "mean_phonon_energy_meV": 110, "huang_rhys_factor": 9.6, "classical_barrier_to_nonradiative_capture_eV": 1.99, "emission_peak_if_radiative_eV": 2.89, "emission_width_at_300_K_eV": 0.81}}, "structure": {"cell": {"a": 7.072, "b": 8.453, "c": 17.972}, "sites": [["K", "4a", 0.2402, 0.2006, 0.024], ["Ta", "4a", 0.2273, 0.7812, 0.7906], ["P", "4a", 0.0587, 0.7868, 0.073], ["P", "4a", 0.0803, 0.3921, 0.5729], ["P", "4a", 0.0992, 0.8418, 0.3207], ["P", "4a", 0.0984, 0.4005, 0.8344], ["O", "4a", 0.0083, 0.2688, 0.5119], ["O", "4a", 0.0052, 0.8328, 0.8542], ["O", "4a", 0.042, 0.557, 0.5543], ["O", "4a", 0.0523, 0.8414, 0.4], ["O", "4a", 0.0683, 0.3005, 0.2317], ["O", "4a", 0.0833, 0.8321, 0.7022], ["O", "4a", 0.0989, 0.399, 0.9158], ["O", "4a", 0.1168, 0.2394, 0.3828], ["O", "4a", 0.1346, 0.563, 0.7976], ["O", "4a", 0.15, 0.9361, 0.0919], ["O", "4a", 0.185, 0.9974, 0.2905], ["O", "4a", 0.1978, 0.6384, 0.0787], ["O", "4a", 0.2436, 0.7075, 0.2961]], "relaxed_in": "r²SCAN", "starting_structure": "a calculated one from the Materials Project"}, "ground_state": {"method": "r²SCAN", "program": "our DFT code", "energy_above_hull_meV_per_atom": 0, "magnetic_order": "none"}, "notes_on_the_results": {"notes": ["Aligned by the mean electrostatic potential, HSE06's valence-band top lies 0.82 eV below r²SCAN's, and its conduction-band bottom 0.31 eV above r²SCAN's, whose gap is 4.29 eV with the supercell's settings. These values leave out spin–orbit coupling, which narrows the ground state's gap by 0.11 eV. Unless it is said below, a deep level stays put while those edges move, so its depth changes by that edge's shift.", "At the level (+1/0) the electron is localised on a single Ta (one with 6 O neighbours). Its energy is taken from the orbital that it fills, in the distorted cell with that orbital empty, since r²SCAN would spread it out, and moves with the conduction-band bottom from r²SCAN to HSE06. The level (0/−1) isn't settled, since if the localised electron comes out too deep, it comes out too near the conduction band. The crossing (+1/−1) doesn't depend on that, and lies 4.57 eV above the valence-band top.", "At a charge of +1, it has 2 O at 1.11 to 1.35 Å. At a charge of −1, it has 1 P at 1.42 Å. At a charge of 0 the defect has the localised electron. 82% of its orbital is on one Ta. The Ta's 6 bonds to O, of 1.94 to 1.98 Å, lengthen by between 0.02 and 0.10 Å.", "At a charge of 0 the defect can capture a hole from the valence-band top, which frees 3.95 eV. The atoms then move, by 2.2 amu^½ Å in mass-weighted distance, and give 1.05 eV to phonons, so the emission peaks at 2.89 eV. Of that relaxation, 0.28 eV is the correction for the cell's size, mostly for the ions' polarisation beyond it. The motion and its forces are only those within the cell. By the forces that set off that motion, the phonons' mean energy is 110 meV, and so the Huang–Rhys factor is 9.6. That makes the band 0.80 eV wide at half its height in the cold, and 0.81 eV at 300 K. The two states' parabolas cross 2.0 eV up, which is the classical barrier to capture without light. Any error in HSE06's gap passes into these energies. Stiff modes rule the phonons' mean energy, so the Huang–Rhys factor is a lower bound. The hole is taken from its band's edge, though by this method it first traps itself in this crystal, by 1.39 eV, which would lower the zero-phonon line by as much. In our tests in GaN, this method's emission peaks were 0.15 to 0.9 eV too low.", "By this method an electron also traps itself in the perfect crystal, by 0.95 eV, so no more than the rest of its depth binds it to the defect.", "These numbers aren't settled, and are only for information. Counted from the valence-band top, the runs put the level (0/−1) at 5.19 eV.", "H₂ is taken as no richer than at 1000 K and 1 bar, and all else is at 0 K. Steam and hydrogen's other gaseous compounds are counted only as solids at 0 K, so in a crystal that hydrogen reduces easily the true formation energy is higher. With the Fermi level less than 2.81 eV above the valence-band top its energy is below zero, so it would form until it had pushed the Fermi level back.", "The remaining notes are on the crystal's structure and ground state.", "The ground state's band edges weren't searched for again with spin–orbit coupling, so its gap with that may be too wide."], "on_the_method": {"known_error": "This sort of defect wasn't checked systematically, but donors' levels deeper than 0.1 eV were 0.4 eV from measured ones on average, and anion vacancies' 0.6 eV; formation energies were 0.5 eV off for Schottky and Frenkel pairs, nearly all in halides, and a like calculation of neutral oxygen vacancies was 0.8 eV off."}}, "run_times": {"this_property": ["Our DFT code, HSE06 single point with band energies (76 atoms, 9 k-points, bands at 1 k-point): 7.1 min on 32 vCPUs (AMD EPYC).", "Our DFT code, r²SCAN single point with band energies (76 atoms, 16 k-points, bands at 4 k-points): 94 s on 16 vCPUs (Intel Xeon).", "Our DFT code, r²SCAN DFPT Γ-point phonons, permittivity and Born charges with their ground state (76 atoms, 8 k-points, further k-points of its own for the field's response): 23 min on 16 vCPUs (Intel Xeon).", "pydefect, finite-size charge corrections, 19 runs: 2 to 3 s each on 4 vCPUs (Intel Xeon), summing to 44 s.", "Its runs, timed or not, include those on the perfect crystal, and any on an element, but not those behind its hull of competing phases."]}}